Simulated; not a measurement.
{"formula": "Rb4TlF5", "space_group": "I4", "property": "electric field gradients and quadrupole couplings", "method": {"name": "r²SCAN", "program": "dft", "known_error": "In our tests on 74 crystals, 83 quadrupole couplings of various elements lay typically 10% from the measured ones, and within 25% four times in five, though small ones can be far off."}, "notes": ["The gradients are for atoms at rest. Vzz is the tensor's principal value of largest size. A coupling is the size of eQVzz/h, for the isotope's tabulated quadrupole moment Q (Stone, IAEA, INDC(NDS)-0833, 2021). A site's number counts its element's sites in the structure's order.", "Spin–orbit coupling is left out, which can move the gradients at and beside Tl. In our tests it moved some heavy elements' by next to nothing, and Bi's in Bi₂Se₃ by over half.", "We haven't compared a gradient at Tl with measurement, so the known error doesn't cover it.", "The remaining notes are on the crystal's structure and ground state.", "Without spin–orbit coupling, the gap in r²SCAN of a halide of Tl or Pb is typically about 10% too narrow.", "With spin–orbit coupling a gap in r²SCAN is usually too narrow, so it needn't be nearer the real one than the gap without."], "values": {"sites": {"Rb": {"Vzz_1e21_V_per_m2": 1.51, "asymmetry": 0.76, "Vzz_axis": "at 45° to its shortest bond (to F)", "isotope": "87Rb", "quadrupole_coupling_size_MHz": 4.88, "highest_NQR_line_MHz": 2.66}, "Tl": {"Vzz_1e21_V_per_m2": -11.9, "asymmetry": 0.0}, "F1": {"Vzz_1e21_V_per_m2": 3.03, "asymmetry": 0.0}, "F2": {"Vzz_1e21_V_per_m2": 1.16, "asymmetry": 0.17}}}, "structure": {"cell": {"a": 8.848, "c": 5.681}, "sites": [["Rb", "8c", 0.1006, 0.2983, 0], ["Tl", "2a", 0, 0, 0.5158], ["F", "2a", 0, 0, 0.0904], ["F", "8c", 0.0983, 0.2992, 0.497]], "relaxed_in": "r²SCAN", "starting_structure": "a calculated one from the Open Quantum Materials Database"}, "ground_state": {"method": "r²SCAN", "program": "dft", "energy_above_hull_meV_per_atom": 6, "magnetic_order": "none"}, "run_times": {"this_property": ["r²SCAN single point with electric field gradients (10 atoms, 180 k-points): 24 s on 4 vCPUs (Intel Xeon)."]}}